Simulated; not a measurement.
{"formula": "Tl2CaMnI6", "space_group": "R3", "property": "magnetic ordering temperature, exchange couplings and magnons", "method": {"name": "r²SCAN+U+rVV10 (U = 1.7 eV on Mn) fit to collinear orders' energies, with a classical Monte Carlo", "program": "The DFT code and UppASD 6.0.2", "known_error": "On oxides and fluorides with a U it was mostly too low, and came within a quarter of the measured ordering temperature for 7 of 9 in our first test but only 1 of 11 in a second, where it gave 0.1 to 2 times the measured one, and it was far too high for a ferromagnetic iodide."}, "notes": ["The couplings are from the energies of collinear orders, with the relaxed crystal held. 10 runs were made, in cells of up to 40 atoms. The k-meshes have 12 to 18 points.", "The Curie–Weiss temperature is much rougher than an ordering temperature, and can have the wrong sign where couplings compete.", "With the same couplings, quantum spins S would have mean-field and Curie–Weiss temperatures (S + 1)/S times as large as these classical ones.", "With a U the couplings and magnons may still be too strong. Classical spins order too low, which can hide that in the temperature.", "The values leave out spin–orbit coupling.", "The remaining notes are on the crystal's structure and ground state.", "In our tests on five chlorides and bromides, the gap in r²SCAN with a U was up to 1.5 eV too narrow.", "With spin–orbit coupling a gap in r²SCAN+U+rVV10 is usually too narrow, so it needn't be nearer the real one than the gap without.", "r²SCAN+U+rVV10 can choose the wrong magnetic order, or give one to a crystal that really has none."], "caution": "Some of these results are doubtful; see the notes after them.", "values": {"neel_temperature_K": null}, "structure": {"cell": {"a": 8.247, "c": 20.067}, "sites": [["Tl", "3a", 0, 0, 0], ["Tl", "3a", 0, 0, 0.4982], ["Ca", "3a", 0, 0, 0.2166], ["Mn", "3a", 0, 0, 0.716], ["I", "9b", 0.0085, 0.4158, 0.4609], ["I", "9b", 0.0854, 0.7337, 0.2973]], "relaxed_in": "r²SCAN+U+rVV10 (U = 1.7 eV on Mn)", "starting_structure": "a calculated one from the Alexandria database"}, "ground_state": {"method": "r²SCAN+U+rVV10", "program": "dft", "energy_above_hull_meV_per_atom": 61, "magnetic_order": "antiferromagnetic"}, "notes_on_the_results": {"notes": ["The fit is too poor for any of the figures below to be given as a value. Such a misfit comes from couplings of more than two spins, from orbitals that are filled differently in different orders, or from longer couplings than could be fitted.", "They are fitted to E = −Σ J e·e over pairs of unit vectors, so a positive J favours parallel spins. There are 2 couplings, out to 8.2 Å, which take in those of longer bonds. Of the couplings, 1 is too small to tell from none, and taken as none. The fit misses the energies by 0.12 meV per spin, where those energies span 1.2 meV per spin. The spins are Mn 5.0 μB, by the orders' net moments.", "The chief couplings in meV, each with the first atom's number of such neighbours and how their spins lie: Mn–Mn −0.18 (6 at 8.21 Å, opposed).", "All of one atom's couplings add up to: Mn +1.05 meV. In such a sum each counts as positive where it favours this order. In the model, parallel spins lie 1.1 meV per spin above this order, with the structure held.", "In the model this order is stable against every small turn, so no spiral, canting or other order lies lower.", "In a classical Monte Carlo (UppASD) it orders at 3.0 K, against 4.1 K in mean field. The order's stiffness depends on distant couplings, which stand in for all longer ones, so the Monte Carlo's figure is rough. The Curie–Weiss temperature is −4.1 K for these classical spins.", "Magnons, by UppASD's linear spin-wave theory without anisotropy: their band is 0.42 meV wide, and long waves travel at 0.43 km/s in the fastest direction and 0.22 in the slowest. But the long waves depend too much on distant couplings for that to be given as a value.", "The remaining notes are on the crystal's structure and ground state.", "The spins lie 8.2 Å or more apart and hardly couple, so they would be paramagnetic at all but the lowest temperatures.", "The ground state's band edges weren't searched for again with spin–orbit coupling, so its gap with that may be too wide."]}, "run_times": {"this_property": ["r²SCAN+U+rVV10 single point, 10 runs (spin-polarised): from 10 s (20 atoms, 16 k-points) to 95 s (40 atoms, 12 k-points) on 16 vCPUs (Intel Xeon), summing to 5.9 min.", "UppASD, classical Heisenberg Monte Carlo temperature scan with the model's ground state and spin waves (2 spins and 6 couplings per cell, supercells of some thousands of spins): 14 s on 16 vCPUs (Intel Xeon).", "Together these used 98 vCPU-minutes."]}}